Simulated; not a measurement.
{"formula": "Y2ScAg2", "space_group": "P4/mbm", "property": "Bader charges", "method": {"name": "r²SCAN, with Bader's analysis of the density", "program": "our DFT code", "known_error": "In our tests on over 100 crystals, our DFT code's and VASP's mean charges of an element differed by 0.01 e in the median, and by about 0.3 e at most, in perchlorates, where our DFT code's match a calculation with all the electrons."}, "notes": ["A Bader charge is not an oxidation state: in a salt it's usually smaller, and in an alloy it also counts how the atoms share the space.", "Our own script averages the atoms' charges, and gives any maximum of the density on a bond between two like atoms of a non-metal or metalloid to those atoms.", "Electrons between the atoms, as in an electride, count as an atom's unless the density has a maximum there.", "The remaining notes are on the crystal's structure and ground state.", "r²SCAN can give a metal moments that are too large, or that the real one lacks, and can choose the wrong order."], "caution": "The crystal's structure or ground state is in some doubt; see the notes after the results.", "values": {"mean_charges_e": {"Y": 1.53, "Sc": 0.84, "Ag": -1.95}, "mean_basin_volumes_Å3": {"Y": 18.1, "Sc": 21.0, "Ag": 33.7}}, "structure": {"cell": {"a": 8.105, "c": 3.791}, "sites": [["Y", "4g", 0.168, 0.668, 0], ["Sc", "2b", 0, 0, 0.5], ["Ag", "4h", 0.3713, 0.8713, 0.5]], "relaxed_in": "r²SCAN", "starting_structure": "a calculated one from the Alexandria database"}, "ground_state": {"method": "r²SCAN", "program": "our DFT code", "energy_above_hull_meV_per_atom": 62, "magnetic_order": "ferromagnetic", "kind_of_order_is_decided_in_this_method": false}, "notes_on_the_results": {"notes": ["The remaining notes are on the crystal's structure and ground state.", "The magnetic order is undecided, since the lowest states are too close to rank with confidence."]}, "run_times": {"this_property": ["Our DFT code, r²SCAN single point with Bader charges (10 atoms, 448 k-points, spin-polarised): 45 s on 16 vCPUs (AMD EPYC)."]}}